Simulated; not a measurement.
{"formula": "CaNi4Ge6", "space_group": "I-42m", "property": "electric field gradients and quadrupole couplings", "method": {"name": "r²SCAN", "program": "our DFT code", "known_error": "In our tests on 74 crystals, 83 quadrupole couplings of various elements lay typically 10% from the measured ones, and within 25% four times in five, though small ones can be far off."}, "notes": ["The gradients are for atoms at rest. Vzz is the tensor's principal value of largest size. A coupling is the size of eQVzz/h, for the isotope's tabulated quadrupole moment Q (Stone, IAEA, INDC(NDS)-0833, 2021). A site's number counts its element's sites in the structure's order.", "The gradient at Ni is less sure than the known error says. In our repeats of gradients over 0.3 × 10²¹ V/m² that passed our other checks, our DFT code's and VASP's sizes differed by over a quarter at 17 of 48 sites of Ni and 12 of 44 of Ir, against 4% of all others."], "caution": "Some of these results are doubtful; see the notes after them.", "structure": {"cell": {"a": 6.271, "c": 8.75}, "sites": [["Ca", "2a", 0, 0, 0], ["Ni", "8i", 0.1629, 0.1629, 0.4034], ["Ge", "4c", 0, 0.5, 0], ["Ge", "8i", 0.1956, 0.1956, 0.6865]], "relaxed_in": "r²SCAN", "starting_structure": "a calculated one from the Alexandria database"}, "values": {"sites": {"Ca": {"Vzz_1e21_V_per_m2": 3.38, "asymmetry": 0.0, "Vzz_axis": "along c", "isotope": "43Ca", "quadrupole_coupling_size_MHz": 3.34, "highest_NQR_line_MHz": 0.715}, "Ni": {"Vzz_1e21_V_per_m2": -1.48, "asymmetry": 0.5, "isotope": "61Ni", "quadrupole_coupling_size_MHz": 5.8, "highest_NQR_line_MHz": 3.02}, "Ge1": {"Vzz_1e21_V_per_m2": -5.68, "asymmetry": 0.68, "isotope": "73Ge", "quadrupole_coupling_size_MHz": 26.9, "highest_NQR_line_MHz": 4.31}, "Ge2": {"Vzz_1e21_V_per_m2": -13.9, "asymmetry": 0.3, "isotope": "73Ge", "quadrupole_coupling_size_MHz": 65.9, "highest_NQR_line_MHz": 10.9}}}, "ground_state": {"method": "r²SCAN", "program": "our DFT code", "energy_above_hull_meV_per_atom": 95, "magnetic_order": "none"}, "notes_on_the_results": {"notes": ["At Ni, Ge1 and Ge2, a coarser mesh of k-points may change the gradient by up to a quarter, or by 0.04 × 10²¹ V/m² where it is small."]}, "run_times": {"this_property": ["Our DFT code, r²SCAN single point with electric field gradients, 2 runs (11 atoms): 19 s (8×8×8 k-mesh) and 31 s (10×10×10 k-mesh) on 4 vCPUs (AMD EPYC)."]}}